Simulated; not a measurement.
{"formula": "Sr2Pd4P3", "space_group": "I-4m2", "property": "plasma frequency and Fermi velocity", "method": {"name": "r²SCAN", "program": "The DFT code and BoltzTraP2 26.3.1", "known_error": "In our tests on 28 metals, its plasma frequencies missed the measured ones by 13% in the median and were mostly too high, most of all in the magnets Fe and FeSn, at 1.7 and 2.6 times the measured."}, "notes": ["BoltzTraP2 interpolated the bands from 157 irreducible k-points. The sums over the Fermi surface are at 300 K, without spin–orbit coupling. The plasma frequency is Drude's, unscreened. All electrons are taken to have one mean free path λ, which isn't calculated. Correlations that make electrons heavier are left out."], "values": {"plasma_frequency_eV": 3.27, "rms_fermi_velocity_1e5_m_per_s": 4.78, "resistivity_times_mean_free_path_1e-16_ohm_m2": 22.8, "lowest_plasma_frequency_eV": 1.94, "highest_plasma_frequency_eV": 3.76, "resistivity_times_mean_free_path_along_best_axis_1e-16_ohm_m2": 17.3, "resistivity_times_mean_free_path_along_worst_axis_1e-16_ohm_m2": 61.2}, "structure": {"cell": {"a": 4.22, "c": 19.248}, "sites": [["Sr", "4e", 0, 0, 0.1286], ["Pd", "4e", 0, 0, 0.3032], ["Pd", "4f", 0, 0.5, 0.4996], ["P", "2c", 0, 0.5, 0.25], ["P", "4e", 0, 0, 0.4286]], "relaxed_in": "r²SCAN", "starting_structure": "a calculated one, made by putting other elements into a structure from the Materials Project or the Crystallography Open Database and relaxing it with the learned potential PET-OMat"}, "ground_state": {"method": "r²SCAN", "program": "dft", "energy_above_hull_meV_per_atom": 0, "magnetic_order": "none"}, "notes_on_the_results": {"notes": ["The plasma frequency is 3.76 eV in the ab plane and 1.94 along c, with a root mean square of 3.27. On their own k-mesh, these sums have 0.34 states per eV and atom at the Fermi level.", "The resistivity times λ is 17.3 × 10⁻¹⁶ Ω m² in the ab plane and 61.2 along c, with a harmonic mean of 22.8."]}, "run_times": {"this_property": ["r²SCAN single point with band energies (9 atoms, 256 k-points, bands at 60 k-points): 32 s on 4 vCPUs (AMD EPYC).", "r²SCAN single point with band energies, 2 runs (9 atoms, 256 k-points): 12 s (bands at 157 k-points) and 21 s (bands at 320 k-points) on 16 vCPUs (AMD EPYC).", "BoltzTraP2, band interpolation and Boltzmann transport, 2 runs (9 atoms, 6 bands): 4 s (60 irreducible k-points) and 5 s (157 irreducible k-points) on 4 vCPUs (AMD EPYC).", "Together these used 12 vCPU-minutes."]}}